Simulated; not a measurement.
{"formula": "YRh2", "space_group": "Fd-3m", "property": "relaxed structure and ground state", "method": {"name": "PBEsol", "program": "VASP 6.6.1", "in_general": "The crystal is relaxed with density functional theory in VASP, a plane-wave PAW code, using PBEsol, a GGA functional, with spin. DFT starts from a learned potential's guess (PET-MAD or PET-OMat) where that lies near the starting structure, and from the starting structure too where the guess goes far. A few collinear magnetic orders are tried wherever a moment survives, and the relaxation keeps the starting symmetry unless such an order lowers it. All this is at 0 K, for perfectly ordered crystals, without zero-point energy, spin–orbit coupling, a Hubbard U or long-range dispersion forces. VASP gives the energies, forces and stresses, and our own optimiser moves the atoms and the cell, with the stress corrected for the finite cutoff."}, "structure": {"origin_choice": 2, "cell": {"a": 7.442}, "sites": [["Y", "8a", 0.125, 0.125, 0.125], ["Rh", "16d", 0.5, 0.5, 0.5]], "relaxed_in": "PBEsol", "starting_structure": "a measured one from the Crystallography Open Database", "before_relaxation": {"space_group": "Fd-3m", "origin_choice": 2, "cell": {"a": 7.488}, "sites": [["Y", "8a", 0.125, 0.125, 0.125], ["Rh", "16d", 0.5, 0.5, 0.5]]}}, "values": {"volume_Å3_per_atom": 17.18, "density_g_per_cm3": 9.5, "formation_energy_eV_per_atom": -0.729, "band_gap_eV": 0.0, "magnetic_order": "none"}, "measured": ["Measured at an unlisted temperature: a = 7.488 Å (Transactions of the American Society for Metals 53, 479, 1961; COD 1537870). The relaxed volume is 1.8% smaller."], "notes_on_the_results": {"notes": ["Relaxed YRh₂: space group Fd-3m, 6 atoms in the primitive cell, 17.18 Å³ per atom, 9.50 g/cm³", "Neighbours: Y has 12 Rh at 3.09 Å and 4 Y at 3.22 Å. Rh has 6 Rh at 2.63 Å and 6 Y at 3.09 Å [icosahedron].", "Formation energy: −0.729 eV per atom, from hcp Y (space group P6_3/mmc) and fcc Rh (space group Fm-3m).", "Magnetism: no moments. No lower state came from starting with parallel spins.", "Band gap (PBEsol): none, so it is a metal. The density of states at the Fermi level, averaged over about 0.1 eV, is 0.49 per eV per atom."]}, "run_times": {"this_calculation": ["VASP, PBEsol single point, 4 runs (6 atoms): from 16 s (6×6×6 k-mesh, light settings) to 62 s (6×6×6 k-mesh, spin-polarised, light settings) on 16 vCPUs, summing to 2.1 min.", "The learned potential PET-OMat, finite-difference Hessian to precondition DFT's relaxation (6 atoms): 11 s on 4 vCPUs (AMD EPYC).", "VASP, PBEsol relaxation (6 atoms, 6×6×6 k-mesh, 3 steps): 64 s on 16 vCPUs (Intel Xeon).", "VASP, PBEsol single point with band energies (6 atoms, 432 k-points, bands at 45 k-points): 35 s on 16 vCPUs (AMD EPYC).", "Together these used 61 vCPU-minutes."]}}